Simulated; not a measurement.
{"material": "amorphous Si₀.₈Sr₀.₂O₁.₈ on SiGe", "family": "amorphous insulators on silicon, germanium and other cubic channels", "design": {"channel": "SiGe", "host": "Si", "guest": "Sr", "share": 0.2, "nitrogen": 0}, "what": "one periodic stack of amorphous Si₀.₈Sr₀.₂O₁.₈ and SiGe(001), with two interfaces", "formula": "Sr9Ge44O97Si80", "method": "A stack is periodic, with two abrupt interfaces on SiGe(001), and has no native oxide, interlayer, hydrogen or fixed charge. The insulator has just enough extra anions to take the electrons of the faces' cut bonds. The channel is an unstrained, ordered cell of eight atoms, and not a random alloy. The insulator was melted and quenched between the faces by the learned potential PET-MAD, with every mass set to 25 u, under restraints that keep the channel whole, its back bonds free of anions, the anions apart and the film unpolarised. Then r²SCAN relaxed it for up to about eight steps at one k-point, with the channel's inner planes held, and lined up the two sides by the potentials at their atoms. The insulator's edges are medians over 6 cells of the glass alone, which PET-MAD quenched and r²SCAN relaxed. They are from PBE0 with 1/ε∞ of exact exchange, in one snapshot of PET-MAD's zero-point and 300 K vibrations. The channel's edges are HSE06's at r²SCAN's lattice, with the valence edge raised as spin–orbit coupling raises r²SCAN's. The code is our DFT code, but for the channel's lattice and spin–orbit shift and the glass's ε∞, which are VASP's.", "check_against_measurements": {"summary": "This method failed its check, against internal photoemission from one group on 12 channels and photoemission from seven groups on silicon. Between channels, a change in the insulator's conduction edge over the channel's valence edge was 0.68 eV off (root mean square), where 0.5 was allowed and predicting no change gives 0.70. A change of insulator was 0.69 eV off for electrons, against 0.64, and 0.87 for holes, against 0.92. Without silica, both were about twice as far off as predicting no change. Against internal photoemission, the conduction edges of insulators other than silica lay 0.5 eV too low on silicon, on average, and 0.5 eV too high on germanium. Barriers for holes were 0.7 eV too high on average, and Al₂O₃'s and HfO₂'s on silicon 0.9 to 2.3 eV too high. Nine of the alloy channels weren't compared, SiGe among them. The channel's gap, which the barrier for electrons subtracts, is unchecked, as are the density, the permittivity and the bonds.", "properties": {}}, "caveats": ["The potential feels no long-range field, and it sets where the ions near the interface end up, and so the interface's dipole. Melting eight pairs again in r²SCAN moved their mean barriers by up to 0.7 eV, and the standard errors leave that out.", "A stack has a gap if r²SCAN gives it over 0.3 eV at its one k-point. The others are averaged in, and the mean is unsound if they are the majority.", "By our own rule, a cell is partly crystallised if its cations' strongest Bragg peak is over half a perfect crystal's. Glassy ones have 0.15 to 0.4 of it, and some lie between.", "The hybrid's gaps of these glasses can miss those of real films by about 2 eV either way. Silica's is 9.9 eV against a measured 8.9 (Afanas'ev and Stesmans, 2000)."], "this_stack": {"electron_barrier_ev": 2.787, "hole_barrier_ev": 4.527, "r2scan_gap_at_one_k_point_ev": 0.245}, "mean_of_all_stacks": {"electron_barrier_ev": 3.106, "hole_barrier_ev": 4.207, "percent_with_a_gap": 60.0}, "partly_crystallised": false, "strongest_bragg_peak_of_the_cations": 0.146, "mean_atom_of_the_channel_faces": {"bonds_to_insulator_anions": 2.125, "bonds_to_insulator_cations": 0.0, "bonds_along_the_face": 0.0, "share_with_under_four_bonds": 0.062}, "largest_force_left_ev_angstrom": 0.559, "quench_ps": 13.8, "structure_from_learned_potential": {"lattice_angstrom": [[11.106, 0.0, 0.0], [0.0, 11.106, 0.0], [0.0, 0.0, 32.073]], "sites_fractional": [["Si", 0.0316, 0.0372, 0.4322], ["Ge", 0.23, 0.2512, 0.4311], ["Si", 0.0353, 0.5267, 0.4447], ["Ge", 0.2653, 0.7211, 0.4335], ["Si", 0.522, 0.0273, 0.4316], ["Ge", 0.7263, 0.2452, 0.4406], ["Si", 0.5822, 0.465, 0.4558], ["Ge", 0.7359, 0.714, 0.4333], ["Si", 0.114, 0.3901, 0.3909], ["Ge", 0.3794, 0.1311, 0.3902], ["Si", 0.133, 0.8765, 0.3953], ["Ge", 0.4064, 0.6008, 0.3887], ["Si", 0.6109, 0.3904, 0.3886], ["Ge", 0.8797, 0.1352, 0.3908], ["Si", 0.6231, 0.8729, 0.3925], ["Ge", 0.8946, 0.6181, 0.3936], ["Si", 0.0031, 0.2556, 0.3467], ["Ge", 0.2486, 0.0006, 0.348], ["Si", 0.0074, 0.7544, 0.3492], ["Ge", 0.25, 0.5041, 0.3469], ["Si", 0.5026, 0.254, 0.3465], ["Ge", 0.7507, 0.0008, 0.3486], ["Si", 0.5035, 0.7514, 0.3468], ["Ge", 0.7533, 0.504, 0.3479], ["Si", 0.1223, 0.125, 0.303], ["Ge", 0.3778, 0.375, 0.303], ["Si", 0.1223, 0.625, 0.303], ["Ge", 0.3778, 0.875, 0.303], ["Si", 0.6223, 0.125, 0.303], ["Ge", 0.8778, 0.375, 0.303], ["Si", 0.6223, 0.625, 0.303], ["Ge", 0.8778, 0.875, 0.303], ["Si", 0.0027, 0.0, 0.2597], ["Ge", 0.2472, 0.25, 0.2597], ["Si", 0.0027, 0.5, 0.2597], ["Ge", 0.2472, 0.75, 0.2597], ["Si", 0.5027, 0.0, 0.2597], ["Ge", 0.7472, 0.25, 0.2597], ["Si", 0.5027, 0.5, 0.2597], ["Ge", 0.7472, 0.75, 0.2597], ["Si", 0.1223, 0.375, 0.2164], ["Ge", 0.3778, 0.125, 0.2164], ["Si", 0.1223, 0.875, 0.2164], ["Ge", 0.3778, 0.625, 0.2164], ["Si", 0.6223, 0.375, 0.2164], ["Ge", 0.8778, 0.125, 0.2164], ["Si", 0.6223, 0.875, 0.2164], ["Ge", 0.8778, 0.625, 0.2164], ["Si", 0.0027, 0.25, 0.1731], ["Ge", 0.2472, 0.0, 0.1731], ["Si", 0.0027, 0.75, 0.1731], ["Ge", 0.2472, 0.5, 0.1731], ["Si", 0.5027, 0.25, 0.1731], ["Ge", 0.7472, 0.0, 0.1731], ["Si", 0.5027, 0.75, 0.1731], ["Ge", 0.7472, 0.5, 0.1731], ["Si", 0.1223, 0.125, 0.1299], ["Ge", 0.3778, 0.375, 0.1299], ["Si", 0.1223, 0.625, 0.1299], ["Ge", 0.3778, 0.875, 0.1299], ["Si", 0.6223, 0.125, 0.1299], ["Ge", 0.8778, 0.375, 0.1299], ["Si", 0.6223, 0.625, 0.1299], ["Ge", 0.8778, 0.875, 0.1299], ["Si", 0.0094, 0.9929, 0.0883], ["Ge", 0.2403, 0.2544, 0.0857], ["Si", 0.9998, 0.5021, 0.0855], ["Ge", 0.2519, 0.7446, 0.0871], ["Si", 0.5023, 0.9962, 0.0867], ["Ge", 0.7572, 0.2424, 0.0874], ["Si", 0.5051, 0.4998, 0.0871], ["Ge", 0.7449, 0.7451, 0.0833], ["Si", 0.1113, 0.3756, 0.0408], ["Ge", 0.3763, 0.1277, 0.0461], ["Si", 0.12, 0.8665, 0.0447], ["Ge", 0.3867, 0.6289, 0.0442], ["Si", 0.6337, 0.3733, 0.0474], ["Ge", 0.8896, 0.111, 0.0453], ["Si", 0.599, 0.8561, 0.0404], ["Ge", 0.8833, 0.6263, 0.0382], ["Si", 0.9773, 0.2445, 0.9964], ["Ge", 0.2416, 0.0026, 0.0051], ["Si", 0.0383, 0.7226, 0.9964], ["Ge", 0.244, 0.5072, 0.9943], ["Si", 0.5364, 0.2245, 0.01], ["Ge", 0.7374, 0.9986, 0.0072], ["Si", 0.4703, 0.8315, 0.9778], ["Ge", 0.7369, 0.5054, 0.9981], ["Sr", 0.5944, 0.1646, 0.5349], ["Si", 0.0196, 0.2603, 0.8633], ["O", 0.6828, 0.6395, 0.8477], ["O", 0.4421, 0.5917, 0.8423], ["Si", 0.524, 0.0648, 0.8627], ["Sr", 0.8422, 0.5418, 0.5505], ["O", 0.5372, 0.7561, 0.6854], ["O", 0.5876, 0.335, 0.5924], ["O", 0.9577, 0.715, 0.7257], ["Si", 0.096, 0.4895, 0.6314], ["O", 0.9153, 0.3203, 0.8917], ["O", 0.4578, 0.9794, 0.4745], ["O", 0.4361, 0.5618, 0.5817], ["O", 0.5244, 0.9872, 0.6753], ["O", 0.2096, 0.9693, 0.8509], ["O", 0.921, 0.9511, 0.6038], ["Si", 0.9186, 0.3502, 0.7861], ["Si", 0.9281, 0.15, 0.6733], ["O", 0.6635, 0.3737, 0.7256], ["O", 0.2644, 0.7406, 0.5705], ["O", 0.81, 0.19, 0.4877], ["O", 0.4066, 0.3626, 0.6292], ["O", 0.4492, 0.1045, 0.9039], ["Si", 0.0157, 0.7554, 0.9015], ["Si", 0.5713, 0.5575, 0.8609], ["O", 0.5849, 0.8047, 0.5079], ["Si", 0.2768, 0.7415, 0.762], ["Sr", 0.3244, 0.7642, 0.8741], ["O", 0.4454, 0.7152, 0.946], ["O", 0.2439, 0.1554, 0.6517], ["O", 0.786, 0.4717, 0.9451], ["O", 0.6175, 0.8367, 0.615], ["O", 0.7201, 0.7947, 0.9058], ["Sr", 0.9881, 0.7039, 0.798], ["Sr", 0.8019, 0.5736, 0.7001], ["O", 0.5498, 0.9149, 0.9464], ["O", 0.0144, 0.8986, 0.888], ["O", 0.2252, 0.2176, 0.5711], ["O", 0.8196, 0.2344, 0.6889], ["O", 0.5116, 0.2717, 0.9629], ["O", 0.7723, 0.9841, 0.9524], ["Si", 0.8746, 0.0865, 0.5905], ["Si", 0.3373, 0.2143, 0.7597], ["Sr", 0.529, 0.4863, 0.7659], ["Si", 0.7733, 0.7474, 0.8614], ["O", 0.3825, 0.3302, 0.785], ["O", 0.219, 0.541, 0.6104], ["O", 0.8455, 0.2319, 0.7849], ["O", 0.3503, 0.767, 0.4806], ["Si", 0.1661, 0.2976, 0.9359], ["O", 0.955, 0.9901, 0.4729], ["O", 0.8036, 0.7583, 0.4825], ["Si", 0.172, 0.2477, 0.6813], ["Si", 0.4966, 0.5773, 0.9527], ["O", 0.1973, 0.7317, 0.7191], ["O", 0.4376, 0.1403, 0.6048], ["O", 0.4342, 0.9852, 0.8333], ["Si", 0.7314, 0.7449, 0.6114], ["O", 0.1247, 0.1396, 0.4516], ["O", 0.6432, 0.9956, 0.8781], ["O", 0.9836, 0.7604, 0.9514], ["O", 0.729, 0.6031, 0.6163], ["Si", 0.2988, 0.9935, 0.8109], ["O", 0.5632, 0.905, 0.7496], ["O", 0.2202, 0.6591, 0.7981], ["O", 0.048, 0.1855, 0.6987], ["O", 0.2628, 0.5248, 0.5289], ["O", 0.5634, 0.5373, 0.9103], ["Si", 0.0589, 0.9782, 0.8485], ["Si", 0.324, 0.8682, 0.5854], ["O", 0.7362, 0.1132, 0.5873], ["O", 0.1594, 0.4338, 0.9505], ["O", 0.8522, 0.2689, 0.9695], ["O", 0.054, 0.5916, 0.666], ["Si", 0.2923, 0.598, 0.5726], ["O", 0.5828, 0.2252, 0.6683], ["O", 0.2894, 0.8825, 0.7787], ["Si", 0.4631, 0.4187, 0.5856], ["O", 0.9104, 0.4776, 0.7665], ["O", 0.4324, 0.1162, 0.7395], ["O", 0.4544, 0.3275, 0.8869], ["O", 0.6609, 0.1148, 0.7313], ["O", 0.0715, 0.2081, 0.959], ["O", 0.3891, 0.8402, 0.6293], ["O", 0.6015, 0.5898, 0.9876], ["Si", 0.5074, 0.2523, 0.6278], ["O", 0.754, 0.9721, 0.5155], ["O", 0.9479, 0.1726, 0.6238], ["O", 0.6094, 0.1319, 0.451], ["Si", 0.7266, 0.8275, 0.5177], ["Sr", 0.8203, 0.0093, 0.7815], ["Si", 0.81, 0.3381, 0.9268], ["Si", 0.4475, 0.8555, 0.5015], ["O", 0.1453, 0.6227, 0.4526], ["O", 0.647, 0.5952, 0.4577], ["O", 0.978, 0.4743, 0.4868], ["O", 0.9057, 0.6893, 0.8749], ["O", 0.0295, 0.3409, 0.8202], ["O", 0.6908, 0.2881, 0.9021], ["O", 0.1483, 0.2959, 0.8848], ["O", 0.6499, 0.6673, 0.7484], ["Sr", 0.071, 0.3042, 0.5359], ["Si", 0.6826, 0.2454, 0.7056], ["O", 0.4148, 0.9035, 0.5478], ["O", 0.6333, 0.1194, 0.0047], ["O", 0.6121, 0.4263, 0.8387], ["O", 0.4221, 0.3571, 0.5413], ["O", 0.8235, 0.7903, 0.6491], ["Sr", 0.2645, 0.454, 0.8346], ["Si", 0.6756, 0.9241, 0.9213], ["O", 0.3393, 0.8919, 0.9813], ["O", 0.0171, 0.9326, 0.8042], ["O", 0.2458, 0.9878, 0.5935], ["O", 0.3805, 0.4929, 0.9609], ["Si", 0.4257, 0.2348, 0.9252], ["Si", 0.8659, 0.0632, 0.5035], ["Si", 0.282, 0.1291, 0.6032], ["O", 0.0544, 0.8311, 0.6619], ["O", 0.9421, 0.1056, 0.5447], ["Si", 0.5898, 0.3066, 0.8661], ["O", 0.7942, 0.8337, 0.8233], ["O", 0.1574, 0.6431, 0.9886], ["O", 0.2929, 0.2327, 0.9434], ["O", 0.4438, 0.4795, 0.4732], ["Si", 0.0684, 0.7161, 0.6941], ["O", 0.5763, 0.1837, 0.8388], ["O", 0.6551, 0.3608, 0.4823], ["Si", 0.5177, 0.8587, 0.6507], ["Si", 0.5482, 0.7602, 0.7359], ["O", 0.0005, 0.4617, 0.5949], ["O", 0.1368, 0.6906, 0.8879], ["Si", 0.3446, 0.4238, 0.5045], ["O", 0.773, 0.7673, 0.5615], ["Si", 0.5406, 0.0311, 0.7232], ["O", 0.266, 0.1243, 0.7927], ["O", 0.1343, 0.3725, 0.6594], ["O", 0.8982, 0.0064, 0.6826], ["Si", 0.9275, 0.8939, 0.6499], ["O", 0.0113, 0.1177, 0.857], ["O", 0.4184, 0.7044, 0.7529], ["O", 0.251, 0.2667, 0.7232], ["O", 0.2561, 0.328, 0.4818]]}, "structure_after_r2scan": {"lattice_angstrom": [[11.106, 0.0, 0.0], [0.0, 11.106, 0.0], [0.0, 0.0, 32.073]], "sites_fractional": [["Si", 0.0402, 0.0273, 0.4298], ["Ge", 0.2325, 0.2482, 0.4282], ["Si", 0.0349, 0.5272, 0.4407], ["Ge", 0.2681, 0.7182, 0.429], ["Si", 0.5243, 0.0244, 0.4284], ["Ge", 0.7523, 0.2169, 0.428], ["Si", 0.5871, 0.4672, 0.4592], ["Ge", 0.734, 0.7158, 0.4311], ["Si", 0.1158, 0.3861, 0.3896], ["Ge", 0.3828, 0.1317, 0.3884], ["Si", 0.1393, 0.871, 0.3936], ["Ge", 0.4068, 0.5945, 0.3876], ["Si", 0.6293, 0.3765, 0.3944], ["Ge", 0.8935, 0.1132, 0.384], ["Si", 0.6186, 0.8664, 0.3908], ["Ge", 0.8931, 0.6212, 0.3922], ["Si", 0.0047, 0.255, 0.3449], ["Ge", 0.2495, 0.0013, 0.3468], ["Si", 0.0075, 0.7548, 0.348], ["Ge", 0.2486, 0.5032, 0.3457], ["Si", 0.5082, 0.2577, 0.347], ["Ge", 0.7456, 0.9927, 0.3463], ["Si", 0.4981, 0.7465, 0.3455], ["Ge", 0.7523, 0.5006, 0.3484], ["Si", 0.1223, 0.125, 0.303], ["Ge", 0.3778, 0.375, 0.303], ["Si", 0.1223, 0.625, 0.303], ["Ge", 0.3778, 0.875, 0.303], ["Si", 0.6223, 0.125, 0.303], ["Ge", 0.8778, 0.375, 0.303], ["Si", 0.6223, 0.625, 0.303], ["Ge", 0.8778, 0.875, 0.303], ["Si", 0.0027, 0.0, 0.2597], ["Ge", 0.2472, 0.25, 0.2597], ["Si", 0.0027, 0.5, 0.2597], ["Ge", 0.2472, 0.75, 0.2597], ["Si", 0.5027, 0.0, 0.2597], ["Ge", 0.7472, 0.25, 0.2597], ["Si", 0.5027, 0.5, 0.2597], ["Ge", 0.7472, 0.75, 0.2597], ["Si", 0.1223, 0.375, 0.2164], ["Ge", 0.3778, 0.125, 0.2164], ["Si", 0.1223, 0.875, 0.2164], ["Ge", 0.3778, 0.625, 0.2164], ["Si", 0.6223, 0.375, 0.2164], ["Ge", 0.8778, 0.125, 0.2164], ["Si", 0.6223, 0.875, 0.2164], ["Ge", 0.8778, 0.625, 0.2164], ["Si", 0.0027, 0.25, 0.1731], ["Ge", 0.2472, 0.0, 0.1731], ["Si", 0.0027, 0.75, 0.1731], ["Ge", 0.2472, 0.5, 0.1731], ["Si", 0.5027, 0.25, 0.1731], ["Ge", 0.7472, 0.0, 0.1731], ["Si", 0.5027, 0.75, 0.1731], ["Ge", 0.7472, 0.5, 0.1731], ["Si", 0.1223, 0.125, 0.1299], ["Ge", 0.3778, 0.375, 0.1299], ["Si", 0.1223, 0.625, 0.1299], ["Ge", 0.3778, 0.875, 0.1299], ["Si", 0.6223, 0.125, 0.1299], ["Ge", 0.8778, 0.375, 0.1299], ["Si", 0.6223, 0.625, 0.1299], ["Ge", 0.8778, 0.875, 0.1299], ["Si", 0.0082, 0.9925, 0.0874], ["Ge", 0.24, 0.252, 0.0846], ["Si", 0.9976, 0.504, 0.0851], ["Ge", 0.247, 0.7521, 0.0865], ["Si", 0.4972, 0.0018, 0.086], ["Ge", 0.7561, 0.2419, 0.0874], ["Si", 0.509, 0.4972, 0.0876], ["Ge", 0.7435, 0.7466, 0.0828], ["Si", 0.1039, 0.3739, 0.0401], ["Ge", 0.3635, 0.1178, 0.0426], ["Si", 0.1235, 0.875, 0.0422], ["Ge", 0.361, 0.6026, 0.0494], ["Si", 0.6287, 0.366, 0.0465], ["Ge", 0.8857, 0.1102, 0.0438], ["Si", 0.6001, 0.864, 0.0403], ["Ge", 0.8813, 0.6281, 0.0371], ["Si", 0.9635, 0.2472, 0.9946], ["Ge", 0.2291, 0.0044, 0.9933], ["Si", 0.0357, 0.7288, 0.9959], ["Ge", 0.2306, 0.5068, 0.9926], ["Si", 0.5244, 0.2202, 0.0093], ["Ge", 0.7311, 0.0047, 0.0054], ["Si", 0.4713, 0.8364, 0.9789], ["Ge", 0.7353, 0.4993, 0.9996], ["Sr", 0.6027, 0.1924, 0.527], ["Si", 0.004, 0.2645, 0.8613], ["O", 0.6696, 0.6414, 0.8472], ["O", 0.4227, 0.6167, 0.8505], ["Si", 0.5085, 0.0735, 0.8609], ["Sr", 0.8195, 0.5346, 0.5432], ["O", 0.511, 0.7551, 0.6824], ["O", 0.5752, 0.3389, 0.5905], ["O", 0.9481, 0.716, 0.7222], ["Si", 0.0838, 0.4922, 0.6268], ["O", 0.8983, 0.3216, 0.8897], ["O", 0.4568, 0.9881, 0.4721], ["O", 0.4249, 0.5656, 0.5792], ["O", 0.5106, 0.9867, 0.6719], ["O", 0.1976, 0.9744, 0.8494], ["O", 0.9094, 0.9561, 0.5998], ["Si", 0.9028, 0.3485, 0.782], ["Si", 0.9162, 0.1546, 0.6696], ["O", 0.6487, 0.3701, 0.7227], ["O", 0.2519, 0.7439, 0.566], ["O", 0.8177, 0.1913, 0.481], ["O", 0.3935, 0.3655, 0.6268], ["O", 0.43, 0.1091, 0.9019], ["Si", 0.0048, 0.7592, 0.8998], ["Si", 0.5534, 0.5688, 0.8629], ["O", 0.5829, 0.8132, 0.5041], ["Si", 0.2614, 0.7399, 0.7588], ["Sr", 0.3125, 0.7948, 0.8928], ["O", 0.4554, 0.7136, 0.9502], ["O", 0.2233, 0.155, 0.6468], ["O", 0.7811, 0.4737, 0.9454], ["O", 0.6023, 0.833, 0.6128], ["O", 0.7064, 0.8038, 0.9023], ["Sr", 0.9749, 0.7045, 0.7952], ["Sr", 0.791, 0.5726, 0.6961], ["O", 0.5389, 0.9207, 0.9443], ["O", 0.0016, 0.9028, 0.8864], ["O", 0.2141, 0.2243, 0.5672], ["O", 0.8044, 0.237, 0.6834], ["O", 0.4953, 0.2719, 0.9626], ["O", 0.7645, 0.9876, 0.9502], ["Si", 0.87, 0.0932, 0.586], ["Si", 0.324, 0.2153, 0.7568], ["Sr", 0.5176, 0.4826, 0.7631], ["Si", 0.7613, 0.7503, 0.8593], ["O", 0.3646, 0.3324, 0.7824], ["O", 0.2065, 0.543, 0.6053], ["O", 0.8358, 0.2271, 0.7783], ["O", 0.3513, 0.7723, 0.4756], ["Si", 0.1503, 0.3066, 0.933], ["O", 0.9588, 0.9879, 0.4703], ["O", 0.801, 0.757, 0.481], ["Si", 0.159, 0.2506, 0.6773], ["Si", 0.4936, 0.5725, 0.9548], ["O", 0.1881, 0.7393, 0.7141], ["O", 0.4222, 0.1428, 0.6024], ["O", 0.4222, 0.9919, 0.8308], ["Si", 0.7196, 0.7459, 0.6085], ["O", 0.1277, 0.1351, 0.4477], ["O", 0.6291, 0.0067, 0.8767], ["O", 0.979, 0.7614, 0.95], ["O", 0.7192, 0.6043, 0.6139], ["Si", 0.286, 0.9924, 0.8087], ["O", 0.5471, 0.9034, 0.7459], ["O", 0.1968, 0.6496, 0.7904], ["O", 0.0334, 0.1937, 0.6957], ["O", 0.2568, 0.5292, 0.5243], ["O", 0.5601, 0.5361, 0.9118], ["Si", 0.047, 0.9818, 0.8469], ["Si", 0.3116, 0.8722, 0.5804], ["O", 0.7338, 0.1271, 0.5809], ["O", 0.1464, 0.4438, 0.9467], ["O", 0.8358, 0.2664, 0.968], ["O", 0.0441, 0.5962, 0.6613], ["Si", 0.2819, 0.6016, 0.5683], ["O", 0.569, 0.2241, 0.6648], ["O", 0.2742, 0.8786, 0.7777], ["Si", 0.4505, 0.422, 0.5834], ["O", 0.8901, 0.4758, 0.7625], ["O", 0.4234, 0.1198, 0.7367], ["O", 0.4358, 0.3337, 0.8873], ["O", 0.6505, 0.1111, 0.7267], ["O", 0.0535, 0.2189, 0.9553], ["O", 0.3729, 0.8466, 0.625], ["O", 0.5941, 0.5772, 0.991], ["Si", 0.4934, 0.254, 0.6246], ["O", 0.7579, 0.9748, 0.512], ["O", 0.9417, 0.1759, 0.6204], ["O", 0.6241, 0.1224, 0.4442], ["Si", 0.7239, 0.8319, 0.5149], ["Sr", 0.8136, 0.0054, 0.7761], ["Si", 0.7962, 0.3405, 0.9259], ["Si", 0.4451, 0.8616, 0.4978], ["O", 0.1462, 0.6222, 0.4483], ["O", 0.6381, 0.6038, 0.4544], ["O", 0.9765, 0.4784, 0.4834], ["O", 0.8937, 0.6936, 0.8736], ["O", 0.0081, 0.3437, 0.8179], ["O", 0.6745, 0.2986, 0.9005], ["O", 0.1324, 0.3039, 0.8819], ["O", 0.6346, 0.666, 0.7431], ["Sr", 0.0642, 0.314, 0.5309], ["Si", 0.6691, 0.2432, 0.7018], ["O", 0.4073, 0.9027, 0.5441], ["O", 0.6254, 0.1216, 0.9992], ["O", 0.5823, 0.4373, 0.8379], ["O", 0.4116, 0.3608, 0.5391], ["O", 0.81, 0.7966, 0.6458], ["Sr", 0.2497, 0.4792, 0.8358], ["Si", 0.6648, 0.9329, 0.9192], ["O", 0.333, 0.8779, 0.9779], ["O", 0.0058, 0.9346, 0.8026], ["O", 0.2328, 0.9923, 0.5868], ["O", 0.3698, 0.4978, 0.9602], ["Si", 0.4086, 0.2383, 0.9249], ["Si", 0.8691, 0.0649, 0.4995], ["Si", 0.2683, 0.1326, 0.5988], ["O", 0.0411, 0.8347, 0.6579], ["O", 0.9417, 0.1111, 0.5409], ["Si", 0.5697, 0.3169, 0.8659], ["O", 0.7821, 0.8314, 0.8196], ["O", 0.1556, 0.6495, 0.9867], ["O", 0.2754, 0.2413, 0.9419], ["O", 0.4412, 0.4795, 0.4703], ["Si", 0.058, 0.7197, 0.69], ["O", 0.5581, 0.195, 0.8378], ["O", 0.6539, 0.3889, 0.4941], ["Si", 0.5004, 0.8583, 0.6475], ["Si", 0.5304, 0.7586, 0.7325], ["O", 0.988, 0.4637, 0.5906], ["O", 0.1274, 0.6988, 0.8843], ["Si", 0.34, 0.4268, 0.5009], ["O", 0.762, 0.77, 0.5592], ["Si", 0.5272, 0.0305, 0.7198], ["O", 0.2528, 0.1207, 0.7881], ["O", 0.1236, 0.3768, 0.6556], ["O", 0.8869, 0.0109, 0.6787], ["Si", 0.9151, 0.8986, 0.6459], ["O", 0.9994, 0.1215, 0.8547], ["O", 0.4037, 0.7015, 0.7515], ["O", 0.2421, 0.2649, 0.7185], ["O", 0.2531, 0.3292, 0.4784]]}, "definitions": "The barrier for holes is the channel's valence edge less the insulator's, and that for electrons is the insulator's conduction edge less the channel's. By our own rule, the glass's valence edge passes over one filled level for every 20 anions, which in oxides usually puts it 0.2 to 0.7 eV under the highest, and with nitrogen can put it further. Its conduction edge passes over up to as many empty levels that are spread over fewer than ten atoms.", "run_times": ["r²SCAN and HSE06 on the channel's crystal in our DFT code (8 atoms): 40 s on 16 vCPUs (AMD EPYC).", "melt, quench and vibrations of the glass with PET-MAD, 6 runs (112 atoms): 2,653 to 2,902 s each on 4 vCPUs (AMD EPYC).", "r²SCAN relaxation of the glass in our DFT code, 6 runs (112 atoms): 242 to 534 s each on 16 vCPUs (AMD EPYC, Intel Xeon).", "levels of the glass in our DFT code, once with HSE06 and twice with dielectric-dependent PBE0, 6 runs (112 atoms): 227 to 497 s each on 16 vCPUs (AMD EPYC, Intel Xeon).", "melt and quench of the insulator on the channel with PET-MAD, 10 runs (230 atoms): 450 to 1,558 s each on 16 vCPUs (AMD EPYC, Intel Xeon).", "r²SCAN relaxation of the stack in our DFT code, 10 runs (230 atoms): 196 to 459 s each on 16 vCPUs (AMD EPYC, Intel Xeon)."]}